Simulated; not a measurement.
{"formula": "NH4K5Zn4Sn5S17", "space_group": "I-4m2", "property": "dielectric response", "method": {"name": "r²SCAN perturbation theory for the field, and r²SCAN+rVV10 finite displacements for the vibrations, at 0 K", "program": "dft", "known_error": "In our tests against measurements, in r²SCAN, electronic permittivities of main-group and closed-shell compounds were typically 4% too high (65 crystals), but no tested crystal was molecular or hydrogen-bonded."}, "notes": ["Harmonic stretches of bonds to H lie several per cent above the real ones.", "The indices and the reflectance, at normal incidence, hold well below the gap and above the vibrations, and the polarisability is by Clausius and Mossotti's relation. A single permittivity is a mean over directions, and the single index and the reflectance follow from the mean electronic permittivity. The principal indices are listed lowest first, and the birefringence is their spread.", "Tensors have x along a and y in the plane of a and b, and a Born tensor is that of the atom at its site's listed position, with a row for each direction of the field. An element's sites are numbered in the structure's order.", "The listed frequencies are harmonic, at Γ and transverse, with each degenerate set given once, and a negative one is imaginary. Stability away from Γ wasn't calculated.", "The values leave out spin–orbit coupling.", "The remaining notes are on the crystal's structure and ground state.", "The gap in r²SCAN+rVV10 is typically 20 to 30% too narrow, by our tests."], "structure": {"cell": {"a": 13.813, "c": 9.343}, "sites": [["K", "2a", 0, 0, 0], ["K", "8g", 0.2636, 0.2636, 0], ["Zn", "8i", 0.1386, 0, 0.3583], ["Sn", "2c", 0, 0.5, 0.25], ["Sn", "8i", 0.224, 0, 0.7285], ["N", "2d", 0, 0.5, 0.75], ["H", "8i", 0.44, 0, 0.1855], ["S", "2b", 0, 0, 0.5], ["S", "8i", 0.2825, 0, 0.4886], ["S", "8i", 0.3585, 0, 0.9022], ["S", "16j", 0.1363, 0.1428, 0.7872]], "relaxed_in": "r²SCAN+rVV10", "starting_structure": "a measured one from the Crystallography Open Database"}, "values": {"static_permittivity": null, "electronic_permittivity": 3.98, "ionic_permittivity": null, "refractive_index": 2.0, "principal_refractive_indices": [1.928, 2.029, 2.029], "birefringence": 0.1, "reflectance_below_the_gap": 0.11, "electronic_polarisability_Å3_per_formula_unit": 106, "static_permittivity_tensor": null, "electronic_permittivity_tensor": [[4.12, 0, 0], [0, 4.12, 0], [0, 0, 3.72]], "born_charges_e": [{"site": "K1", "mean": 1.12, "tensor": [[0.9, 0, 0], [0, 0.9, 0], [0, 0, 1.58]]}, {"site": "K2", "mean": 1.18, "tensor": [[1.22, 0.3, -0.21], [0.3, 1.22, 0.21], [-0.2, 0.2, 1.08]]}, {"site": "Zn", "mean": 1.76, "tensor": [[1.53, 0, 0.4], [0, 2.01, 0], [0.41, 0, 1.72]]}, {"site": "Sn1", "mean": 3.09, "tensor": [[4.11, 0, 0], [0, 4.11, 0], [0, 0, 1.06]]}, {"site": "Sn2", "mean": 2.52, "tensor": [[3.34, 0, 0.87], [0, 2.13, 0], [0.12, 0, 2.09]]}, {"site": "N", "mean": -0.68, "tensor": [[-0.49, 0, 0], [0, -0.49, 0], [0, 0, -1.06]]}, {"site": "H", "mean": 0.58, "tensor": [[0.49, 0, 0.12], [0, 0.42, 0], [0.16, 0, 0.82]]}, {"site": "S1", "mean": -1.67, "tensor": [[-1.7, 0, 0], [0, -1.7, 0], [0, 0, -1.61]]}, {"site": "S2", "mean": -1.56, "tensor": [[-1.7, 0, -0.34], [0, -1.02, 0], [-0.27, 0, -1.97]]}, {"site": "S3", "mean": -1.74, "tensor": [[-3.07, 0, -0.45], [0, -0.95, 0], [-0.38, 0, -1.21]]}, {"site": "S4", "mean": -1.6, "tensor": [[-1.97, 0.38, -0.29], [0.33, -1.55, -0.07], [-0.29, -0.11, -1.27]]}], "infrared_active_frequencies_cm-1": [-47, -30, 42, 55, 63, 70, 74, 80, 84, 88, 93, 95, 102, 107, 113, 116, 120, 124, 137, 140, 143, 146, 155, 159, 166, 264, 274, 280, 284, 290, 302, 317, 317, 327, 334, 335, 350, 356, 358, 379, 382, 1437, 1450, 3423, 3434], "permittivity_that_each_adds": null, "other_optical_frequencies_cm-1": [-65, -24, 69, 72, 74, 77, 90, 94, 96, 99, 105, 115, 119, 128, 135, 136, 145, 168, 173, 178, 276, 286, 296, 302, 316, 344, 349, 352, 357, 363, 1693, 1700, 3325], "highest_polar_longitudinal_frequency_cm-1": 3437}, "ground_state": {"method": "r²SCAN+rVV10", "program": "dft", "energy_above_hull_meV_per_atom": 17, "magnetic_order": "none"}, "notes_on_the_results": {"notes": ["The static permittivity is too unsure to count as a result. A vibration at Γ is imaginary, at 65i cm⁻¹, so in r²SCAN+rVV10 the crystal would distort, unless zero-point motion or heat holds it. The ions' response holds only at a minimum. Moving the atoms along the vibration at 65i cm⁻¹ would lower the space group to I-4. From the electrons and the real vibrations alone, the static permittivity would be 7.44 in the plane of a and b and 6.34 along c, with a mean of 7.07. That leaves out a polar vibration that came out imaginary or at zero, so a real crystal's value may be far higher for a field along that vibration's dipole.", "The lowest optical vibration's kinetic energy is 90% H, and the highest one's 92% H."]}, "run_times": {"this_property": ["r²SCAN+rVV10 finite-difference Γ-point phonons with their ground state (36 atoms, 3×3×3 k-mesh): 15 min on 16 vCPUs (Intel Xeon).", "r²SCAN DFPT permittivity and Born charges with their ground state (36 atoms, 3×3×3 k-mesh, further k-points of its own for the field's response): 47 s on 16 vCPUs (AMD EPYC).", "Together these used 4.2 vCPU-hours."]}}